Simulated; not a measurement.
{"formula": "BaLa3Se4", "space_group": "P6_3/mmc", "property": "Bader charges", "method": {"name": "r²SCAN+rVV10, with Bader's analysis of the density", "program": "our DFT code", "known_error": "In our tests on over 100 crystals, our DFT code's and VASP's mean charges of an element differed by 0.01 e in the median, and by about 0.3 e at most, in perchlorates, where our DFT code's match a calculation with all the electrons."}, "notes": ["Sites are numbered by element in the order of the structure's list, and are given only where an element's atoms differ by 0.05 e or more.", "A Bader charge is not an oxidation state: in a salt it's usually smaller, and in an alloy it also counts how the atoms share the space.", "Our own script averages the atoms' charges, and gives any maximum of the density on a bond between two like atoms of a non-metal or metalloid to those atoms.", "Electrons between the atoms, as in an electride, count as an atom's unless the density has a maximum there."], "values": {"mean_charges_e": {"Ba": 1.29, "La": 1.57, "Se": -1.5}, "charges_of_unlike_sites_e": {"La1": 1.52, "La2": 1.6, "Se1": -1.46, "Se2": -1.55}, "mean_basin_volumes_Å3": {"Ba": 28.9, "La": 23.6, "Se": 34.5}}, "structure": {"cell": {"a": 4.345, "c": 29.068}, "sites": [["Ba", "2c", "1/3", "2/3", 0.25], ["La", "2a", 0, 0, 0], ["La", "4f", "1/3", "2/3", 0.6183], ["Se", "4e", 0, 0, 0.1788], ["Se", "4f", "1/3", "2/3", 0.0597]], "relaxed_in": "r²SCAN+rVV10", "starting_structure": "a calculated one from the Alexandria database"}, "ground_state": {"method": "r²SCAN+rVV10", "program": "our DFT code", "energy_above_hull_meV_per_atom": 25, "magnetic_order": "none"}, "run_times": {"this_property": ["Our DFT code, r²SCAN+rVV10 single point with Bader charges (16 atoms, 288 k-points): 27 s on 16 vCPUs (AMD EPYC)."]}}